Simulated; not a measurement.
{"formula": "GeSi", "space_group": "F-43m", "property": "point defect", "of": {"defect": "Ge on Si's site"}, "method": {"name": "HSE06 supercell at one k-point, with the atoms held where r²SCAN left them after a search in PBEsol, and corrected for its size", "program": "VASP 6.6.1, with our DFT code for the band gap and the permittivities, and pydefect 0.10.1 for the correction", "known_error": "This sort of defect wasn't checked systematically, but donors' levels deeper than 0.1 eV were 0.3 eV from measured ones on average, and anion vacancies' 0.5 eV."}, "notes": ["VASP then ran HSE06 on one of the defect's structures and on the perfect cell, with the atoms held. Those are the states that were stable in r²SCAN or might become so, and the hybrid hasn't tested any other charge. The valence-band top is the perfect cell's highest level, moved by r²SCAN's step from its k-point to the true top, and the gap of 1.1 eV is HSE06's by our DFT code.", "An electron that might trap itself beside it wasn't sought. Only the nearest neighbours are listed, so longer bonds may be left out."], "caution": "Some of these results are doubtful; see the notes after them.", "structure": {"cell": {"a": 5.545}, "sites": [["Ge", "4a", 0, 0, 0], ["Si", "4c", 0.25, 0.25, 0.25]], "relaxed_in": "r²SCAN", "starting_structure": "a calculated one from the Materials Project"}, "values": {"host_band_gap_eV": 1.1, "stable_charges": [0], "transition_levels": []}, "ground_state": {"method": "r²SCAN", "program": "our DFT code", "energy_above_hull_meV_per_atom": 13, "magnetic_order": "none"}, "notes_on_the_results": {"notes": ["Charges from +2 to −2 were calculated, in a supercell of 54 atoms whose images lie 11.8 Å apart. There, at one mean-value k-point, away from Γ, VASP relaxed 15 defect structures with PBEsol, and then, with r²SCAN, the best at each charge that the defect held. A relaxation stops, often at its first step in the second functional, once it is predicted to gain under 4 meV more in the first or 8 meV in the second, and that gain is counted. One that runs out of steps may have up to 50 meV left. The size correction (after Kumagai and Oba) uses a static permittivity of 13.0.", "The defect is neutral at every Fermi level, with no level found in the gap. No positive state was found to be stable in the gap. No negative state was found to be stable in the gap.", "Counting from the valence-band top, the study from r²SCAN's energies, in the same gap, has no level in the gap.", "At a charge of 0, it has 4 Ge at 2.44 Å, where Si had 4 Ge at 2.40 Å.", "Another form of this crystal is 5 meV per atom lower, so this one may be unstable to a distortion that this supercell can't hold.", "The remaining notes are on the crystal's structure and ground state.", "At its size, the gap in r²SCAN is typically 20 to 40% too narrow, by our tests, and can be under half the real one."]}, "run_times": {"this_property": ["Our DFT code, r²SCAN single point (2 atoms, 6×6×6 k-mesh): 2 s on 4 vCPUs (AMD EPYC 9R05).", "Our DFT code, HSE06 single point with band energies (2 atoms, 7×7×7 k-mesh, bands at 2 k-points): 6 s on 16 vCPUs (AMD EPYC).", "Our DFT code, r²SCAN single point with band energies (2 atoms, 432 k-points, bands at 4 k-points): 3 s on 4 vCPUs (Intel Xeon 6975P-C).", "Our DFT code, r²SCAN DFPT Γ-point phonons, permittivity and Born charges with their ground state (2 atoms, 7×7×7 k-mesh, 10×10×10 k-mesh for the density and further k-points of its own for the field's response): 12 s on 4 vCPUs (Intel Xeon 6975P-C).", "pydefect, finite-size charge corrections, 12 runs: 2 to 3 s each on 4 vCPUs (Intel Xeon), summing to 28 s.", "Its runs, timed or not, include those on the perfect crystal, and the semilocal search for the defect's structures."]}}